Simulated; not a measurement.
{"formula": "LaPt2Si2", "space_group": "P4/nmm", "property": "vacancy", "of": {"defect": "Pt vacancy", "site": ["Pt", "2a", 0.75, 0.25, 0], "charge": 0}, "method": {"name": "r²SCAN supercell, relaxed in a fixed cell", "program": "dft", "known_error": "In 25 pure metals the vacancy's energy was 0.3 eV from the measured one on average and up to 1.1 eV off; no alloy or metallic compound was checked, and of magnetic compounds only two oxides, whose O vacancies were 0.3 and 0.9 eV too high."}, "notes": ["It is in a supercell of 50 atoms that repeats every 9.6 Å.", "In the compound the chemical potential of Pt is at most its element's, and wherever it is lower, the vacancy costs less by as much.", "An element's sites are numbered in the order in which the structure lists them.", "The values leave out spin–orbit coupling."], "values": {"formation_energy_with_its_atom_put_in_its_element_eV": 1.88, "the_same_with_no_atom_moved_eV": 2.15, "element_as": "fcc Pt (space group Fm-3m)", "change_of_net_moment_muB": 0.0}, "structure": {"origin_choice": 2, "cell": {"a": 4.311, "c": 9.848}, "sites": [["La", "2c", 0.25, 0.25, 0.2565], ["Pt", "2a", 0.75, 0.25, 0], ["Pt", "2c", 0.25, 0.25, 0.6198], ["Si", "2b", 0.75, 0.25, 0.5], ["Si", "2c", 0.25, 0.25, 0.8718]], "relaxed_in": "r²SCAN", "starting_structure": "a calculated one from the Materials Project"}, "ground_state": {"method": "r²SCAN", "program": "dft", "energy_above_hull_meV_per_atom": 0, "magnetic_order": "none"}, "notes_on_the_results": {"notes": ["Of the sites that DFT relaxed, the cheapest is Pt1.", "Relaxing moves the nearest atoms: 4 Si by 0.08 Å outwards.", "The vacancy is set against the supercell relaxed without it, which lies 0.07 eV under the undistorted crystal. A learned potential (PET-OMat) gave DFT its first guess, and found no other low minimum by pushing the atoms around this vacancy. A further site was relaxed only with that potential, which puts Pt2 higher, though it can misrank them."]}, "run_times": {"this_property": ["The learned potential PET-OMat, relaxations of a supercell with a vacancy (49 atoms, 2 defect positions): 37 s on 16 vCPUs (AMD EPYC).", "r²SCAN relaxation in a fixed cell, 2 runs (18 k-points, 7 steps): 54 s (49 atoms) and 67 s (50 atoms) on 16 vCPUs (AMD EPYC).", "r²SCAN single point, 6 runs: from 31 s (49 atoms, 18 k-points) to 3.5 min (49 atoms, 150 k-points) on 16 vCPUs (AMD EPYC), summing to 9.7 min.", "r²SCAN single point (10 atoms, 90 k-points): 13 s on 4 vCPUs (AMD EPYC).", "Together these used 3.3 vCPU-hours.", "Its runs, timed or not, include those on the perfect crystal, but not any shared ones behind its element's energy."]}}